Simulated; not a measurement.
{"formula": "Y12Ge5S28", "space_group": "P1", "property": "refractive index and optical absorption", "method": {"name": "r²SCAN by independent particles, moved to HSE06's gap, without excitons, local fields, phonons or spin–orbit coupling", "program": "dft", "known_error": "In our tests on 54 crystals with direct gaps over 1.2 eV, it missed the refractive index measured below the gap by 3% on average, while Abbe numbers were about a quarter too high, and absorption near the edge was often only half the measured."}, "notes": ["The onsets share the error of HSE06's gap. In our tests on 150 semiconductors to which it gave 1 to 4 eV, HSE06 missed the measured gap by 0.3 eV on average, and was up to about 1 eV too narrow in ionic ones.", "Coordinates of k are in the reciprocal axes of the conventional cell.", "The remaining notes are on the crystal's structure and ground state.", "The gap in r²SCAN is typically 20 to 30% too narrow, by our tests."], "caution": "Some of these results are doubtful; see the notes after them.", "values": {"refractive_index_at_long_wavelengths": 2.58, "electronic_permittivity": 6.68, "refractive_index_at_589_nm": 2.81, "refractive_index_at_589_nm_by_polarisation": {"at 41° from c": 2.79, "at 33° from a": 2.8, "at 40° from b": 2.84}, "birefringence_at_long_wavelengths": 0.03, "birefringence_at_589_nm": 0.047, "abbe_number": null, "onset_of_direct_absorption_at_1_per_μm_eV": 2.13, "onset_above_band_gap_eV": 0.18, "onset_of_direct_absorption_at_10_per_μm_eV": 3.71, "direct_absorption_at_589_nm_per_μm": 0.75, "efficiency_of_an_ideal_solar_cell_0.5_μm_thick_by_direct_absorption_percent": 17.2}, "structure": {"cell": {"a": 9.775, "b": 11.385, "c": 11.401, "alpha": 62, "beta": 64.61, "gamma": 64.59}, "sites": [["Y", "1a", 0, 0, 0], ["Y", "1a", 0.0026, 0.4674, 0.5137], ["Y", "1a", 0.0721, 0.7038, 0.7107], ["Y", "1a", 0.0826, 0.1915, 0.2282], ["Y", "1a", 0.3536, 0.6536, 0.2114], ["Y", "1a", 0.3556, 0.173, 0.6713], ["Y", "1a", 0.4336, 0.8936, 0.3876], ["Y", "1a", 0.4448, 0.3501, 0.9145], ["Y", "1a", 0.5632, 0.2307, 0.2699], ["Y", "1a", 0.586, 0.7404, 0.7443], ["Y", "1a", 0.853, 0.6101, 0.1669], ["Y", "1a", 0.8668, 0.1335, 0.6317], ["Ge", "1a", 0.2201, 0.6429, 0.9899], ["Ge", "1a", 0.5504, 0.511, 0.4648], ["Ge", "1a", 0.5543, 0.0003, 0.9526], ["Ge", "1a", 0.8844, 0.4297, 0.8724], ["Ge", "1a", 0.8852, 0.9281, 0.3689], ["S", "1a", 0.0633, 0.162, 0.7281], ["S", "1a", 0.0681, 0.6525, 0.2273], ["S", "1a", 0.1159, 0.9552, 0.5238], ["S", "1a", 0.1206, 0.4372, 0.7224], ["S", "1a", 0.1205, 0.4542, 0.0281], ["S", "1a", 0.1226, 0.9347, 0.2183], ["S", "1a", 0.316, 0.1494, 0.9432], ["S", "1a", 0.3168, 0.6687, 0.46], ["S", "1a", 0.317, 0.8234, 0.9462], ["S", "1a", 0.3186, 0.3683, 0.4267], ["S", "1a", 0.3552, 0.635, 0.764], ["S", "1a", 0.3798, 0.1571, 0.2074], ["S", "1a", 0.4639, 0.4817, 0.0563], ["S", "1a", 0.4752, 0.9806, 0.5473], ["S", "1a", 0.5492, 0.3223, 0.6481], ["S", "1a", 0.5536, 0.8174, 0.1433], ["S", "1a", 0.637, 0.4696, 0.2678], ["S", "1a", 0.6479, 0.9665, 0.753], ["S", "1a", 0.6874, 0.6416, 0.4335], ["S", "1a", 0.7092, 0.1202, 0.9137], ["S", "1a", 0.7373, 0.4595, 0.751], ["S", "1a", 0.7443, 0.9628, 0.2402], ["S", "1a", 0.791, 0.6285, 0.9094], ["S", "1a", 0.792, 0.1248, 0.4096], ["S", "1a", 0.8785, 0.2483, 0.0647], ["S", "1a", 0.8921, 0.7352, 0.5506], ["S", "1a", 0.9534, 0.34, 0.3972], ["S", "1a", 0.9863, 0.8033, 0.9277]], "relaxed_in": "r²SCAN", "starting_structure": "a calculated one from the Alexandria database"}, "ground_state": {"method": "r²SCAN", "program": "dft", "energy_above_hull_meV_per_atom": 14, "magnetic_order": "none"}, "notes_on_the_results": {"notes": ["Every transition is moved up by 0.59 eV, which makes the least direct gap 1.97 eV, as in HSE06. That is also its band gap, to within 0.02 eV. The calculated cell is nearly 2 copies of a smaller one, whose bands it folds together, so the least direct gap here may be an indirect gap of that smaller cell.", "The transition across r²SCAN's least direct gap, at the zone-boundary point k = (0, 0.5, 0.5) in this cell's folded zone, is weak: its Kane energy 2|p|²/m is 0.01 eV, as a mean over polarisations. The first transition at that point whose mean Kane energy is 1 eV or more lies 2.03 eV higher.", "Some polarisation reaches 1 per μm at 2.08 eV, and at 2.33 eV all of them do, a spread of 0.25 eV. The first polarisation lies at 29° from c and the last at 50° from b, 81° apart. In between, the strongest absorption falls back to 1.4 per μm, at 2.27 eV.", "Up to 9 eV, the mean ε₂, smoothed by 0.1 eV, has peaks of 0.62 at 2.5 eV and 11 at 6.0 eV.", "Light of 589 nm lies above the direct gap, so the index there is the real part of a complex one, which we haven't tested and which can change fast with the wavelength. The mean index rises by 0.0899 from 656 to 486 nm, for an Abbe number of 20.1, which doesn't count, since the crystal absorbs at or near those wavelengths.", "Sunlight (AM1.5G) offers 15.7 mA/cm² above the band gap of 1.95 eV, of which a film 500 nm thick on a mirror, with no reflection at its front, absorbs 11.4. With only the radiative loss of a perfect absorber with that gap, a film's efficiency would be 17.2%."]}, "run_times": {"this_property": ["HSE06 single point with band energies (45 atoms, 8 k-points, bands at 5 k-points): 99 s on 32 vCPUs (AMD EPYC).", "r²SCAN single point with independent-particle optics (45 atoms, 3×3×3 k-mesh, 427 bands, k·p interpolation between the k-points): 3.0 min on 16 vCPUs (AMD EPYC).", "r²SCAN single point with independent-particle optics (45 atoms, 3×3×3 k-mesh, 1 k-point for the optics, 124 empty bands): 88 s on 16 vCPUs (AMD EPYC).", "Together these used 2.1 vCPU-hours."]}}